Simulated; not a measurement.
{"formula": "Sr2BiSbO6", "space_group": "C2/m", "property": "relaxed structure and formation energy", "method": {"name": "r²SCAN", "program": "dft", "known_error": "On oxides and halides in our tests, it missed measured formation enthalpies by 0.07 eV per atom and volumes by 1% on average. Its competing phases and elements may have used any of our builds. Put on one zero, their energies agreed within 0.13 meV per atom in nine of ten, but about one magnetic run in fifty ended in another state."}, "notes": ["The values with spin–orbit coupling rest on a further run, with no atom moved. All the others leave it out. In our tests on four compounds of Pb, formation energies lay 0.12 eV per atom below measured enthalpies on average without the coupling, and 0.03 below with it.", "The hull is built from a list of measured and predicted phases of these elements, in the same method. Most of those were relaxed by a learned potential and then loosely by DFT, which in a few left the potential's cell as it was.", "Without spin–orbit coupling, which lowers free atoms of Tl, Pb, Bi and Po, the cohesive energy is too high.", "A label such as O1 counts that element's sites, in the structure's order.", "Through its 9 O, Sr shares faces with 1 Sr, 1 Bi and 2 Sb, edges with 4 Sr, 3 Bi and 1 Sb, and corners with 6 Sr and 1 Sb. Through its 6 O, Bi shares faces with 2 Sr, edges with 6 Sr, and corners with 6 Sb. Through its 6 O, Sb shares faces with 4 Sr, edges with 2 Sr, and corners with 2 Sr and 6 Bi.", "With spin–orbit coupling a gap in r²SCAN is usually too narrow, so it needn't be nearer the real one than the gap without."], "caution": "Some of these results are doubtful; see the notes after them.", "structure": {"cell": {"a": 10.149, "b": 5.91, "c": 5.977, "beta": 124.51}, "sites": [["Sr", "4i", 0.246, 0, 0.7297], ["Bi", "2a", 0, 0, 0], ["Sb", "2d", 0, 0.5, 0.5], ["O", "4i", 0.2732, 0, 0.173], ["O", "8j", 0.0576, 0.2641, 0.3309]], "relaxed_in": "r²SCAN", "before_relaxation": {"source": "a calculated one from the Alexandria database", "space_group": "C2/m", "cell": {"a": 10.256, "b": 5.982, "c": 6.024, "beta": 124.48}, "sites": [["Sr", "4i", 0.2464, 0, 0.7284], ["Bi", "2a", 0, 0, 0], ["Sb", "2d", 0, 0.5, 0.5], ["O", "4i", 0.2727, 0, 0.1699], ["O", "8j", 0.0592, 0.2637, 0.3316]]}}, "values": {"formation_energy_eV_per_atom": -2.225, "energy_above_hull_meV_per_atom": 18, "cohesive_energy_eV_per_atom": 4.77, "band_gap_eV": 2.57, "gap_is_direct": false, "least_direct_gap_eV": 3.33, "density_g_per_cm3": 6.77, "volume_Å3_per_atom": 14.77, "magnetic_order": "none", "formation_energy_with_spin_orbit_eV_per_atom": -2.169, "band_gap_with_spin_orbit_eV": 2.31, "least_direct_gap_with_spin_orbit_eV": 3.07, "dimensions_of_bonding": 3, "is_polar": false, "nearest_neighbours_Å": {"Sb–O": 1.99, "Bi–O": 2.32, "Sr–O": 2.5}, "neighbours": {"Sr": "9 O (5 at 2.50 to 2.62 and 4 at 3.04 to 3.29 Å) [3 more O at 3.46 to 3.49 Å]", "Bi": "6 O (4 at 2.32 and 2 at 2.35 Å) [BiO₆ octahedron, angles 85 to 95°]", "Sb": "6 O (4 at 1.99 and 2 at 2.01 Å) [SbO₆ octahedron]", "O1": "1 Sb at 2.01 Å, 1 Bi at 2.35 Å and 3 Sr (1 at 2.50 and 2 at 3.04 Å)", "O2": "1 Sb at 1.99 Å, 1 Bi at 2.32 Å and 3 Sr (1 at 2.57, 1 at 2.62 and 1 at 3.29 Å)"}, "shortest_distances_of_other_pairs_Å": {"Sr–Sb": 3.54, "Sr–Bi": 3.59}, "lowest_mixture_of_other_formulas": [{"formula": "Sr2Sb2O7", "space_group": "Imma", "share_of_atoms": 0.412, "formation_energy_eV_per_atom": -2.335, "structure_is_from": "the Materials Project"}, {"formula": "SrBi2O4", "space_group": "C2/m", "share_of_atoms": 0.35, "formation_energy_eV_per_atom": -1.855, "structure_is_from": "the Materials Project"}, {"formula": "Sr6Sb2O11", "space_group": "P1", "share_of_atoms": 0.237, "formation_energy_eV_per_atom": -2.655, "structure_is_by_analogy": true}], "energy_above_that_mixture_meV_per_atom": 18}, "notes_on_the_results": {"notes": ["A learned potential took the relaxation's first steps, and DFT finished it. Its relaxation looked for no distortion of lower symmetry, except any that an order of spins or orbitals brings. A separate calculation of its harmonic phonons, in the same method, gave an imaginary mode. That may mean that the crystal would distort at 0 K. These values are for the structure as given.", "The formation energy is relative to fcc Sr (ferromagnetic in r²SCAN, unlike the real metal; the moments lower that metal by about 8 meV per Sr atom), rhombohedral Bi, rhombohedral Sb and O₂ molecules.", "Another structure of this formula, one from Alexandria in space group P2_1/c, lies 13 meV per atom below the crystal. That structure has a formation energy of −2.238 eV per atom and 14.7 Å³ per atom, and is listed with 20 atoms in its primitive cell. On its own mesh of k-points, that structure's gap is 2.7 eV in r²SCAN.", "No moments survive from a start with parallel spins.", "The band gap is indirect, from the zone-boundary point k = (0.5, 0.5, −0.5) to the zone-boundary point k = (0, 0, 0.5). The least direct gap lies at the zone-boundary point k = (0, 0, 0.5). Here k is in the reciprocal axes of the conventional cell.", "Without spin–orbit coupling, a wide gap in r²SCAN of an oxide of Bi is typically within about 10% of the measured edge of absorption."]}, "run_times": {"relaxation_and_ground_state": ["The learned potential PET-MAD, first guess at the structure, which DFT may not use (10 atoms): 17 s on 4 vCPUs (AMD EPYC).", "r²SCAN single point, 3 runs (10 atoms): from 8 s (48 k-points) to 22 s (294 k-points) on 4 vCPUs (AMD EPYC), summing to 40 s.", "r²SCAN relaxation (10 atoms, 4×4×4 k-mesh, 4 steps): 11 s on 4 vCPUs (AMD EPYC).", "r²SCAN single point with band energies, 3 runs (10 atoms, 4×4×4 k-mesh): from 7 s (bands at 11 k-points) to 24 s (bands at 135 k-points) on 4 vCPUs (AMD EPYC), summing to 45 s.", "r²SCAN+SOC single point with band energies, 2 runs (10 atoms, 48 k-points): 7 s (bands at 10 k-points) and 15 s (with a search for the band edges over many further k-points) on 16 vCPUs (AMD EPYC).", "Together these used 13 vCPU-minutes."]}}